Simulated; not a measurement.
{"fragment": "Nb", "formula": "Nb", "face": "NbSi₂(10-12)", "about": "Part of a network of reactions for the thermal atomic layer deposition of NbSi2 on itself. The slab was cut from the crystal at rev-vdW-DF2's lattice (a = 4.810, c = 6.607 Å), and is 7.6 Å thick, with its lowest 52% of atoms held and Si outermost. In rev-vdW-DF2 it had the lowest surface energy, by only 1 to 3%, of 24 endings of 6 low-index faces that aren't polar, each in its smallest cell, at chemical potentials midway between those of the film's equilibria with its two neighbouring solids. In rev-vdW-DF2's tests of this slab with Cl, CO and an adatom, a finer k-mesh than the energies' moved an energy of adsorption by up to 0.006 eV (0.5%), a wider cell (where the site was the same) by 0.01 eV (1.0%), and more held layers by 0.03 eV (2.5%), where the percentages are of those energies' mean size.", "method": "Plane-wave PAW DFT. rev-vdW-DF2 made the structures and vibrations, from starts that learned potentials proposed, and r²SCAN+rVV10, optB88-vdW and RPBE are single points on those structures. optB88-vdW is close kin to rev-vdW-DF2, so their agreement shows little, and RPBE has no dispersion, so it binds large fragments too weakly. A star marks what is adsorbed. Each fragment is alone in its cell on a clean face, where a film that grows is crowded and rough. Energies are electronic, with no zero-point energy unless they say so. The slab is Nb27Si60, with its lowest 45 atoms held, in a cell of 1.53 nm² by 22.5 Å, with a dipole correction. Its k-mesh is 2×2 shifted for structures and 3×3 shifted for energies, which are extrapolated from a Gaussian smearing of 0.2 eV. Each energy had a search for lower electronic states. rev-vdW-DF2's also tested for a magnet, and the other methods have spin only where it found one. Free molecules and solids were relaxed in rev-vdW-DF2 too, in cells and meshes of their own, and each method has one cutoff for them and the slab. Atoms count as bonded within 1.22 times the sum of their covalent radii plus 0.1 Å, and hollows of different stacking aren't told apart. Wavenumbers are with the slab held still, so by the reduced mass the stretch of a bond to one of its atoms is too low, by up to about half where that atom is much the lighter.", "search": "The learned potential PET-MAD relaxed 32 starts, which were made by docking it at random sites. Another learned potential relaxed 48 more starts. DFT relaxed 3 of the proposed structures.", "known_errors": ["Against 9 binding energies of H, O and small molecules on Ru, Rh and Ir, derived from measurements, the mean absolute error was 0.33 eV (29% of the mean size) in rev-vdW-DF2, 0.49 (43%) in r²SCAN+rVV10, 0.33 (29%) in optB88-vdW and 0.29 (25%) in RPBE. In rev-vdW-DF2, all of them were too strong. RPBE's error is mostly that of NH₃ and two alkanes, which it binds too weakly or not at all. In rev-vdW-DF2, 7 differences between them of over 0.2 eV (0.61 on average) were 25% off, and 100% had the right sign. So rev-vdW-DF2 missed our pass mark (0.2 eV and 25%, with differences under 50% off and 85% right in sign). Trends between faces are barely tested. No measured case had a halogen, a precursor or a large ligand, or was on Mo or a compound.", "A random 75 early fragments were searched again, about three times as hard and from another seed. In rev-vdW-DF2 that found a state over 0.1 eV lower (3% of a mean formation energy) in 6 of them, by at most 0.8 eV. The larger ones among them had had about 50 to 65 starts on PET-MAD, where later ones have 112."], "formation_energy_eV": {"reaction": "Nb(solid) → Nb*", "rev-vdW-DF2": 0.3, "r²SCAN+rVV10": -0.05, "optB88-vdW": 0.34, "RPBE": 0.16, "range": "0.39 eV, 184% of their mean size (0.39 eV without RPBE)", "signs": "differ"}, "in_rev-vdW-DF2": {"bonded": "Nb to 3 Nb and 6 Si", "bonds_to_the_slab_Å": {"Nb1–Si(s)": [2.35, 2.54, 2.54, 2.76, 2.81, 3.13], "Nb1–Nb(s)": [2.77, 3.24, 3.53]}, "bader_charge_e": 0.61, "work_function_eV": {"clean": 4.98, "with_it": 4.77}, "d_band_centre_of_the_bonded_atoms_when_clean_eV": 0.59, "largest_move_of_a_slab_atom_Å": 0.81, "wavenumbers_cm-1": "133 196 220", "poses_and_their_eV_above_it_on_the_structures_mesh": [["Nb to 3 Nb and 6 Si", 0.0], ["Nb to 2 Nb and 5 Si", 0.01]], "structure_Å": "Nb1 0.00 0.00 0.01; Nb(s) 1.49 -0.02 -3.19; Si(s) -0.91 -1.03 -2.39; Si(s) -0.20 1.62 -1.68; Nb(s) 0.91 -2.70 -1.54; Nb(s) -2.63 0.34 -0.76; Si(s) 2.40 -0.70 -0.48; Si(s) 2.17 1.77 -0.14; Si(s) -1.43 -2.10 -0.02; Si(s) -1.63 2.67 0.13"}, "notes_on_the_results": {"doubts": ["It moves an atom of the slab by 0.81 Å, so it doesn't simply lie on the face as that was cut."]}, "run_times": ["a search for a fragment's poses with the learned potential PET-MAD (88 atoms): 105 s on 16 vCPUs (AMD EPYC).", "relaxations with a learned potential, and not DFT (88 atoms): 5 s on one shared H100.", "rev-vdW-DF2 relaxation of a slab, 4 runs (87 to 88 atoms): 33 to 82 s each on 16 vCPUs (AMD EPYC).", "rev-vdW-DF2 single point on a slab, with a search for lower electronic states, 4 runs (87 to 88 atoms): 16 to 207 s each on 16 vCPUs (AMD EPYC).", "r²SCAN+rVV10 single point on a slab, with a search for lower electronic states, 2 runs (87 to 88 atoms): 86 to 126 s each on 16 vCPUs (AMD EPYC).", "optB88-vdW single point on a slab, with a search for lower electronic states, 2 runs (87 to 88 atoms): 29 to 36 s each on 16 vCPUs (AMD EPYC).", "RPBE single point on a slab, with a search for lower electronic states, 2 runs (87 to 88 atoms): 25 to 31 s each on 16 vCPUs (AMD EPYC).", "rev-vdW-DF2 force constants of an adsorbate by finite differences in the DFT code (88 atoms): 69 s on 16 vCPUs (AMD EPYC)."]}